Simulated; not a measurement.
{"formula": "EuBiO2F", "space_group": "P2_1/m", "property": "Bader charges", "method": {"name": "r²SCAN, with Bader's analysis of the density", "program": "our DFT code", "known_error": "In our tests on over 100 crystals, our DFT code's and VASP's mean charges of an element differed by 0.01 e in the median, and by about 0.3 e at most, in perchlorates, where our DFT code's match a calculation with all the electrons."}, "notes": ["Sites are numbered by element in the order of the structure's list, and are given only where an element's atoms differ by 0.05 e or more.", "A Bader charge is not an oxidation state: in a salt it's usually smaller, and in an alloy it also counts how the atoms share the space.", "Our own script averages the atoms' charges, and gives any maximum of the density on a bond between two like atoms of a non-metal or metalloid to those atoms.", "Electrons between the atoms, as in an electride, count as an atom's unless the density has a maximum there.", "The values leave out spin–orbit coupling.", "The remaining notes are on the crystal's structure and ground state.", "r²SCAN puts Eu's filled 4f levels too high, which narrows the gap of a compound of divalent Eu or closes it, and its volume can be 5% too small.", "Without a U, r²SCAN can turn an insulating oxide or halide with moments into a metal.", "r²SCAN can choose the wrong magnetic order in a metal."], "caution": "The crystal's structure or ground state is in some doubt; see the notes after the results.", "structure": {"cell": {"a": 6.603, "b": 3.95, "c": 8.384, "beta": 122.05}, "sites": [["Eu", "2e", 0.2109, 0.25, 0.4603], ["Bi", "2e", 0.204, 0.25, 0.9525], ["O", "2e", 0.0513, 0.25, 0.6574], ["O", "2e", 0.9775, 0.25, 0.1083], ["F", "2e", 0.5272, 0.25, 0.3889]], "relaxed_in": "r²SCAN", "starting_structure": "a calculated one from the Open Quantum Materials Database"}, "values": {"mean_charges_e": {"Eu": 1.85, "Bi": 1.59, "O": -1.3, "F": -0.85}, "charges_of_unlike_sites_e": {"O1": -1.34, "O2": -1.25}, "mean_basin_volumes_Å3": {"Eu": 17.7, "Bi": 27.1, "O": 15.5, "F": 17.0}}, "ground_state": {"method": "r²SCAN", "program": "our DFT code", "energy_above_hull_meV_per_atom": 95, "magnetic_order": "ferromagnetic", "kind_of_order_is_decided_in_this_method": false}, "notes_on_the_results": {"notes": ["The remaining notes are on the crystal's structure and ground state.", "The magnetic order is undecided, since the lowest states are too close to rank with confidence."]}, "run_times": {"this_property": ["Our DFT code, r²SCAN single point with Bader charges (10 atoms, 480 k-points, spin-polarised): 81 s on 16 vCPUs (Intel Xeon)."]}}